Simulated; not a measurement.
{"formula": "AgCrTeF2", "space_group": "P4/mmm", "property": "phonon spectrum", "method": {"name": "harmonic phonons by finite displacements in r²SCAN", "program": "The DFT code for the forces and phonopy 4.13 for the interpolation, with our own scripts for the force constants and sums", "known_error": "In our tests on crystals that r²SCAN makes magnetic metals, the highest optical frequency at Γ, without any longitudinal shift, was typically 4% from the measured one and at worst 19% (12 crystals), but it gave a stable ferromagnet (hcp Co) a large imaginary mode in two programs."}, "notes": ["The force constants are from frozen waves at 6 distinct wavevectors, on a superlattice that is at least 7 Å across. The softest waves were calculated again with more k-points.", "The electrons are smeared by 0.15 eV, which weakens any anomaly that comes from the Fermi surface.", "On a superlattice under 10 Å across the displacements may be off by 5% or more, since it has few of the long waves on which they rest.", "The sums over the modes are given whether or not the crystal survives to each temperature, and leave out anharmonicity, thermal expansion, the electrons' part and the spins' part.", "The k-points can move a metal's low modes far: in our tests a denser mesh raised one by half in one metal, and made a large imaginary one real in another.", "An instability that the Fermi surface causes between the calculated wavevectors could be missed, as could a weak one to a uniform strain.", "The Debye temperature is that of a Debye spectrum with the same mean frequency, and can lie far from the usual one, which rests on the sound waves.", "The dispersion's lines are in the reciprocal axes of the conventional cell, and run from Γ up to the wave that doubles the primitive cell. A point with * is interpolated, which is least sure for the lowest branches, and can make a real mode imaginary. On a superlattice under 10 Å across, a low mode with * can be off by half or more, as one was in our test of HfVGe.", "The values leave out spin–orbit coupling.", "The remaining notes are on the crystal's structure and ground state.", "Without a U, r²SCAN can turn an insulating oxide or halide with moments into a metal.", "r²SCAN can give a metal moments that are too large, or that the real one lacks, and can choose the wrong order."], "caution": "Some of these results are doubtful; see the notes after them.", "values": {"has_imaginary_modes": false, "highest_frequency_cm-1": 510, "optical_frequencies_at_gamma_cm-1": [45, 59, 59, 154, 171, 171, 186, 228, 230, 230, 472, 472], "frequencies_at_zone_boundary_cm-1": {"A": [20, 36, 36, 42, 76, 152, 152, 180, 180, 196, 248, 343, 343, 442, 480], "M": [21, 42, 44, 44, 92, 162, 162, 175, 175, 182, 250, 339, 339, 443, 510], "Z": [30, 30, 40, 57, 57, 82, 112, 171, 171, 188, 232, 232, 265, 472, 472], "X": [44, 58, 95, 129, 133, 135, 140, 160, 163, 176, 190, 214, 354, 472, 489], "R": [44, 70, 98, 122, 129, 133, 138, 145, 164, 176, 189, 236, 358, 466, 471]}, "dispersion_cm-1": {"(ζ, 0, 0)": {"ζ = 0": [0, 0, 0, 45, 59, 59, 154, 171, 171, 186, 228, 230, 230, 472, 472], "ζ = 1/8*": [19, 30, 45, 48, 68, 109, 154, 167, 169, 184, 225, 226, 241, 472, 475], "ζ = 1/4*": [35, 47, 58, 82, 91, 155, 156, 163, 164, 179, 210, 220, 281, 472, 483], "ζ = 3/8*": [43, 54, 82, 112, 117, 140, 154, 157, 170, 184, 190, 216, 332, 472, 488], "ζ = 1/2": [44, 58, 95, 129, 133, 135, 140, 160, 163, 176, 190, 214, 354, 472, 489]}, "(ζ, ζ, 0)": {"ζ = 0": [0, 0, 0, 45, 59, 59, 154, 171, 171, 186, 228, 230, 230, 472, 472], "ζ = 1/8*": [26, 30, 46, 72, 103, 124, 155, 159, 172, 183, 223, 230, 243, 471, 479], "ζ = 1/4*": [38, 38, 58, 120, 124, 131, 157, 173, 175, 202, 209, 259, 278, 466, 494], "ζ = 3/8*": [29, 42, 77, 81, 82, 161, 162, 166, 175, 191, 239, 313, 321, 453, 506], "ζ = 1/2": [21, 42, 44, 44, 92, 162, 162, 175, 175, 182, 250, 339, 339, 443, 510]}, "(0, 0, ζ)": {"ζ = 0": [0, 0, 0, 45, 59, 59, 154, 171, 171, 186, 228, 230, 230, 472, 472], "ζ = 1/8*": [11, 11, 19, 46, 59, 59, 151, 171, 171, 186, 230, 230, 234, 472, 472], "ζ = 1/4*": [21, 21, 34, 52, 58, 58, 140, 171, 171, 187, 231, 231, 247, 472, 472], "ζ = 3/8*": [28, 28, 39, 57, 57, 69, 124, 171, 171, 187, 231, 231, 259, 472, 472], "ζ = 1/2": [30, 30, 40, 57, 57, 82, 112, 171, 171, 188, 232, 232, 265, 472, 472]}}, "density_of_states": {"bin_width_cm-1": 40, "percent_of_modes": [7, 15, 9, 17, 17, 11, 4, 2, 4, 0, 0, 9, 4]}, "mean_frequency_cm-1": 193, "mean_frequency_by_element_cm-1": {"Ag": 94, "Cr": 246, "Te": 100, "F": 263}, "debye_temperature_of_the_mean_frequency_K": 370, "widest_gap_cm-1": 84, "branch_groups": [{"branches": 13, "range_cm-1": [0, 358], "kinetic_energy_percent": {"F": 33, "Ag": 23, "Te": 23, "Cr": 21}}, {"branches": 2, "range_cm-1": [442, 510], "kinetic_energy_percent": {"F": 85, "Cr": 15}}], "zero_point_energy_meV_per_atom": 35.9, "vibrational_free_energy_meV_per_atom": {"50 K": 35, "100 K": 30, "200 K": 10, "298 K": -21, "600 K": -157, "1000 K": -395}, "vibrational_entropy_J_per_K_mol_atoms": {"50 K": 5.2, "100 K": 13.1, "200 K": 25.5, "298 K": 34.2, "600 K": 50.8, "1000 K": 63.3}, "isochoric_heat_capacity_J_per_K_mol_atoms": {"50 K": 7.9, "100 K": 14.9, "200 K": 20.6, "298 K": 22.7, "600 K": 24.3, "1000 K": 24.7}, "isochoric_specific_heat_at_298_K_J_per_g_K": 0.348, "mean_on_site_force_constant_N_per_m": {"Ag": 76, "Cr": 222, "Te": 91, "F": 100}, "rms_displacement_along_one_axis_at_298_K_Å": {"Ag": 0.157, "Cr": 0.08, "Te": 0.109, "F": 0.123}, "rms_displacement_along_one_axis_at_0_K_Å": {"Ag": 0.05, "Cr": 0.042, "Te": 0.041, "F": 0.068}, "rms_displacement_by_axis_at_298_K_Å": {"Ag": {"c": 0.228, "perpendicular to c": 0.104}, "Cr": {"c": 0.1, "perpendicular to c": 0.068}, "Te": {"c": 0.116, "perpendicular to c": 0.105}, "F": {"c": 0.14, "perpendicular to c": 0.114}}}, "structure": {"cell": {"a": 3.929, "c": 5.833}, "sites": [["Ag", "1a", 0, 0, 0], ["Cr", "1d", 0.5, 0.5, 0.5], ["Te", "1c", 0.5, 0.5, 0], ["F", "2e", 0, 0.5, 0.5]], "relaxed_in": "r²SCAN", "starting_structure": "a calculated one from the Alexandria database"}, "ground_state": {"method": "r²SCAN", "program": "dft", "energy_above_hull_meV_per_atom": 113, "magnetic_order": "antiferromagnetic"}, "notes_on_the_results": {"notes": ["The zone's boundary is listed only where a wave doubles the cell. The softest mode there has 100% of its kinetic energy on Ag, and moves the atoms mostly along c. Ag moves furthest.", "It's calculated as a metal, without LO–TO splitting, so if the real crystal has a gap, the top of each band of modes may be too low.", "The forces are those of its calculated antiferromagnetic order at 0 K."]}, "run_times": {"this_property": ["r²SCAN single point, 27 runs (spin-polarised): from 12 s (10 atoms, 600 k-points) to 11 min (20 atoms, 768 k-points) on 16 vCPUs, summing to 55 min.", "phonopy, phonon spectrum and thermal properties from given force constants (5 atoms): 2 s on 4 vCPUs (AMD EPYC).", "phonopy, phonon density of states from given force constants (5 atoms): 3 s on 4 vCPUs (AMD EPYC).", "phonopy, phonon dispersion from given force constants (5 atoms): 3 s on 4 vCPUs (AMD EPYC).", "Together these used 15 vCPU-hours."]}}